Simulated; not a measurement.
{"formula": "SrCo(PO4)2", "space_group": "C2/m", "property": "phonon spectrum", "method": {"name": "harmonic phonons by finite displacements in r²SCAN+U", "program": "Our DFT code for the forces and phonopy 4.13 for the dynamical matrices, with our own scripts for the force constants, their interpolation and the sums", "known_error": "In our tests of r²SCAN, 11 of 136 crystals with a measured structure had an imaginary mode, and in 7 crystals whose lowest mode was at 20i to 73i cm⁻¹, VASP's lay within 9 cm⁻¹ of it. Those tests had phonopy's usual interpolation, and not this one, which hasn't been tested against measurement. It's least sure for the softest sound waves, which it can make too stiff or too soft, above all in layers, chains or molecules."}, "notes": ["The force constants are from frozen waves at 6 distinct wavevectors, on a superlattice that is at least 9 Å across.", "The LO–TO splitting is from Born charges and ε∞ found by perturbation theory in our DFT code with PBEsol+U, on the crystal as relaxed in PBEsol+U, with a U of 3.32 eV on Co, so the longitudinal modes and the highest frequency are less sure than the rest.", "The zone's boundary is listed only where a wave doubles the cell.", "A negative frequency is an imaginary one.", "Wavevectors q are in the reciprocal axes of the conventional cell.", "The remaining notes are on the crystal's structure and ground state.", "In our tests on oxides, the gap in r²SCAN with a U missed measured ones by 0.5 eV on average, and was about as often too wide as too narrow.", "r²SCAN+U can choose the wrong magnetic order, or give one to a crystal that really has none."], "caution": "Some of these results are doubtful; see the notes after them.", "structure": {"cell": {"a": 7.699, "b": 5.089, "c": 7.319, "beta": 94.97}, "sites": [["Sr", "2a", 0, 0, 0], ["Co", "2c", 0, 0, 0.5], ["P", "4i", 0.3721, 0, 0.7037], ["O", "4i", 0.2349, 0, 0.5371], ["O", "4i", 0.3105, 0, 0.894], ["O", "8j", 0.0133, 0.2505, 0.3114]], "relaxed_in": "r²SCAN+U (U = 2.3 eV on Co)", "starting_structure": "a calculated one from the Alexandria database"}, "values": {"has_imaginary_modes": true, "most_imaginary_frequency_cm-1": -42, "most_imaginary_at": "q = (1, 0, 1/2)", "highest_frequency_cm-1": 1155, "optical_frequencies_at_gamma_cm-1": [67, 100, 117, 175, 180, 196, 205, 241, 241, 278, 295, 364, 368, 383, 423, 450, 467, 489, 513, 523, 531, 538, 572, 625, 677, 915, 915, 924, 939, 975, 984, 1090, 1153], "frequencies_at_zone_boundary_cm-1": {"q = (1, 0, 1/2)": [-42, 112, 129, 135, 153, 162, 166, 175, 205, 224, 273, 290, 291, 315, 318, 330, 340, 371, 379, 429, 482, 512, 530, 549, 580, 587, 635, 709, 900, 916, 928, 975, 980, 1070, 1103, 1128], "q = (0, 0, 1/2)": [-36, 67, 76, 81, 114, 118, 146, 184, 186, 210, 242, 263, 289, 289, 365, 369, 375, 427, 449, 468, 488, 521, 522, 530, 544, 573, 624, 692, 914, 916, 925, 939, 982, 984, 1153, 1155], "q = (1/2, 1/2, 0)": [42, 82, 107, 142, 149, 163, 178, 215, 223, 261, 276, 290, 296, 303, 314, 337, 350, 395, 405, 463, 481, 511, 519, 548, 561, 601, 630, 681, 906, 933, 949, 969, 976, 1077, 1114, 1122], "q = (1, 0, 0)": [58, 87, 116, 140, 143, 165, 177, 180, 206, 216, 271, 288, 290, 313, 330, 335, 343, 364, 372, 436, 478, 511, 528, 550, 581, 584, 645, 702, 900, 915, 928, 975, 979, 1070, 1116, 1118], "q = (1/2, 1/2, 1/2)": [81, 86, 91, 138, 144, 168, 193, 214, 218, 244, 279, 294, 297, 301, 314, 339, 352, 392, 404, 464, 481, 510, 520, 536, 559, 610, 634, 679, 907, 933, 952, 970, 972, 1064, 1114, 1129]}, "dispersion_cm-1": {"(ζ, 0, 0)": {"ζ = 0": [0, 0, 0, 67, 104, 117, 175, 182, 196, 205, 241, 251, 278, 295, 364, 383, 391, 428, 450, 467, 489, 513, 523, 531, 568, 572, 625, 679, 915, 924, 939, 972, 984, 1044, 1091, 1153], "ζ = 1/2*": [54, 69, 102, 109, 123, 137, 168, 179, 195, 208, 249, 272, 280, 300, 337, 359, 377, 396, 428, 451, 493, 504, 527, 533, 563, 577, 664, 682, 906, 925, 928, 976, 982, 1060, 1104, 1136], "ζ = 1": [58, 87, 116, 140, 143, 165, 177, 180, 206, 216, 271, 288, 290, 313, 330, 335, 343, 364, 372, 436, 478, 511, 528, 550, 581, 584, 645, 702, 900, 915, 928, 975, 979, 1070, 1116, 1118]}, "(0, ζ, 0)": {"ζ = 0": [0, 0, 0, 93, 100, 117, 178, 180, 196, 205, 241, 241, 283, 295, 368, 383, 402, 423, 450, 481, 489, 513, 523, 531, 538, 574, 625, 677, 915, 915, 939, 975, 984, 1042, 1090, 1153], "ζ = 1/2*": [42, 89, 110, 147, 154, 160, 199, 209, 225, 241, 271, 287, 290, 304, 324, 330, 366, 390, 430, 438, 481, 485, 541, 545, 567, 595, 642, 669, 918, 922, 946, 966, 991, 1067, 1106, 1126], "ζ = 1": [58, 87, 116, 140, 143, 165, 177, 180, 206, 216, 271, 288, 290, 313, 330, 335, 343, 364, 372, 436, 478, 511, 528, 550, 581, 584, 645, 702, 900, 915, 928, 975, 979, 1070, 1116, 1118]}, "(0, 0, ζ)": {"ζ = 0": [0, 0, 0, 67, 101, 117, 175, 196, 205, 221, 241, 243, 278, 295, 364, 369, 383, 423, 450, 467, 489, 518, 523, 531, 544, 572, 625, 691, 915, 915, 924, 939, 980, 984, 1149, 1153], "ζ = 1/4*": [23, 40, 55, 67, 95, 124, 174, 177, 199, 215, 239, 256, 283, 293, 364, 369, 379, 426, 450, 468, 489, 520, 522, 531, 544, 572, 624, 691, 914, 915, 924, 939, 981, 984, 1151, 1154], "ζ = 1/2": [-36, 67, 76, 81, 114, 118, 146, 184, 186, 210, 242, 263, 289, 289, 365, 369, 375, 427, 449, 468, 488, 521, 522, 530, 544, 573, 624, 692, 914, 916, 925, 939, 982, 984, 1153, 1155]}}, "density_of_states": {"bin_width_cm-1": 100, "percent_of_modes": [7, 15, 15, 12, 10, 13, 6, 0, 0, 14, 3, 5], "percent_imaginary": 0.1}, "mean_frequency_cm-1": null, "zero_point_energy_meV_per_atom": null, "vibrational_entropy_J_per_K_mol_atoms": null, "isochoric_heat_capacity_J_per_K_mol_atoms": null}, "ground_state": {"method": "r²SCAN+U", "program": "our DFT code", "energy_above_hull_meV_per_atom": 88, "magnetic_order": "antiferromagnetic"}, "notes_on_the_results": {"notes": ["For the interpolation, each force constant, apart from the dipoles' part, which is summed by Ewald's method, is shared among its pair's periodic images, with weights that fall as the seventh power of their distance, and the shares are then adjusted to meet Born and Huang's conditions of rotational invariance and zero stress. That leaves the modes at the superlattice's own wavevectors as they were calculated.", "There are imaginary modes at 2 of the 6 wavevectors that were calculated. The lowest calculated mode is 42i cm⁻¹ at q = (1, 0, 1/2). It has 64% of its kinetic energy on Sr and 35% on O, and moves the atoms mostly along b. Sr moves furthest. So the crystal would distort at 0 K, unless zero-point motion prevents it. Heat can make such a structure stable, which harmonic phonons can't show.", "The optical frequencies at Γ are without the shift of the longitudinal modes, which takes none above the highest.", "The sums over the modes don't count as values, since they need every mode to be real. With every imaginary mode, which is 0.1% of all, taken as a real one of the same size, the sums over the zone give a mean frequency of 485 cm⁻¹, a zero-point energy of 90.2 meV per atom, and at 298 K an entropy of 16.2 and a heat capacity of 16.3 J/(K·mol of atoms). The lowest gap in the spectrum runs from 610 to 624 cm⁻¹.", "The forces are those of its calculated antiferromagnetic order at 0 K.", "The dispersion's lines are in the reciprocal axes of the conventional cell, and run from Γ up to the wave that doubles the primitive cell. A point with * is interpolated, which is least sure for the lowest branches, and can make a real mode imaginary, or an imaginary one real. At ζ = 0 the longitudinal modes have their shift for that direction. On a superlattice under 10 Å across, a low mode with * can be off by half or more, as one was in our test of HfVGe."]}, "run_times": {"this_property": ["Our DFT code, r²SCAN+U single point, 101 runs (spin-polarised): from 28 s (24 atoms, 192 k-points) to 2.1 min (48 atoms, 96 k-points) on 16 vCPUs (AMD EPYC), summing to 2.2 h.", "Our DFT code, PBEsol+U single point, 8 runs (24 atoms, spin-polarised): from 9 s (24 k-points, light settings) to 31 s (36 k-points) on 4 vCPUs (AMD EPYC), summing to 2.1 min.", "Our DFT code, PBEsol+U single point, 2 runs (24 atoms, spin-polarised): 16 s (135 k-points) and 23 s (192 k-points) on 16 vCPUs (AMD EPYC).", "Our DFT code, PBEsol+U search for the lowest filling of the orbitals, 2 runs (24 atoms, 9 k-points, spin-polarised, light settings): 9 to 63 s each on 4 vCPUs (AMD EPYC).", "Our DFT code, PBEsol+U relaxation (24 atoms, 64 k-points, spin-polarised, 7 steps): 23 s on 16 vCPUs (AMD EPYC).", "Our DFT code, PBEsol+U single point with band energies, 2 runs (24 atoms, 135 k-points, spin-polarised): 20 s (bands at 23 k-points) and 51 s (bands at 143 k-points) on 16 vCPUs (AMD EPYC).", "Our DFT code, PBEsol+U DFPT permittivity and Born charges with their ground state (24 atoms, 135 k-points, further k-points of its own for the field's response, spin-polarised): 3.5 min on 16 vCPUs (AMD EPYC).", "phonopy, phonon spectrum and thermal properties from given force constants (12 atoms): 4 s on 4 vCPUs (AMD EPYC).", "phonopy, phonon spectrum and thermal properties from given force constants (12 atoms): 43 s on 1 vCPU (Intel Xeon).", "phonopy, phonon density of states from given force constants (12 atoms): 15 s on 1 vCPU (Intel Xeon).", "phonopy, phonon dispersion from given force constants (12 atoms): 1 s on 1 vCPU (Intel Xeon).", "Together these used 37 vCPU-hours."]}}